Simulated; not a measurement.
{"formula": "Sr4N2HI", "space_group": "R-3m", "property": "band gap", "method": {"name": "HSE06, without phonons or spin–orbit coupling, but for the values that name the coupling", "program": "dft", "known_error": "In our tests on 150 semiconductors to which it gave 1 to 4 eV, HSE06 missed the measured gap by 0.3 eV on average, and was up to about 1 eV too narrow in ionic ones."}, "notes": ["The change that spin–orbit coupling makes to the gap is from HSE06 made self-consistent with it.", "Coordinates of k are in the reciprocal axes of the conventional cell."], "structure": {"cell": {"a": 3.922, "c": 42.112}, "sites": [["Sr", "6c", 0, 0, 0.1051], ["Sr", "6c", 0, 0, 0.3752], ["N", "6c", 0, 0, 0.2598], ["H", "3a", 0, 0, 0], ["I", "3b", 0, 0, 0.5]], "relaxed_in": "r²SCAN", "starting_structure": "a calculated one, made by putting other elements into a structure from the Materials Project or the Crystallography Open Database and relaxing it with the learned potential PET-OMat"}, "values": {"band_gap_eV": 2.87, "gap_type": "indirect, but nearly direct", "valence_top_at": "zone-boundary point k = (0, 0.5, 1)", "conduction_bottom_at": "zone-boundary point k = (0.5, 0, 0.5)", "least_direct_gap_eV": 2.88, "least_direct_gap_at": "zone-boundary point k = (0.5, 0, 0.5)", "band_gap_with_spin_orbit_eV": 2.86, "gap_type_with_spin_orbit": "direct, or nearly so", "least_direct_gap_with_spin_orbit_eV": 2.86}, "ground_state": {"method": "r²SCAN", "program": "dft", "energy_above_hull_meV_per_atom": 12, "band_gap_eV": 2.28, "band_gap_with_spin_orbit_eV": 2.27, "magnetic_order": "none"}, "notes_on_the_results": {"notes": ["At their nearest, the two edges' k-points lie 0.22 Å⁻¹ apart."]}, "run_times": {"this_property": ["HSE06 single point with band energies, 2 runs (8 atoms): 16 s (64 k-points, bands at 3 k-points) and 30 s (25 k-points, bands at 2 k-points) on 16 vCPUs (Intel Xeon).", "HSE06+SOC single point with band energies (8 atoms, 25 k-points, bands at 2 k-points): 37 s on 16 vCPUs (Intel Xeon).", "Together these used 22 vCPU-minutes."]}}